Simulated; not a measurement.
{"title": "Electromigration barriers: the Pd adatom on reconstructed PdSi(100)", "crystal": {"formula": "PdSi", "structure": "MnP type", "space group": "Pnma (62)", "r²SCAN conventional cell's edges in Å, and its angles": [5.583, 3.45, 6.13, 90.0, 90.0, 90.0]}, "face": "A bare cut that is reconstructed in two of its own cells, with periods of 7.0 and 6.9 Å, at 61° and 0° to [010]. That is the lowest such form that was found, 0.11 J/m² under the relaxed ideal cut in r²SCAN, without spin. The learned potentials PET-MAD and PET-OMat, and our earlier runs of defects on this face, proposed such forms, and DFT relaxed the likely ones. A wider reconstruction, or another cut or composition, may be lower still. It has Si outermost. The face was chosen before that search, among relaxed ideal cuts. Of this plane's 3 cuts this was the lowest in r²SCAN, at the exact composition. Those cuts are all between whole layers. A face with only part of its top layer wasn't among them, and can be lower.", "method": "Plane-wave PAW DFT, in a periodic slab of 120 atoms, 10.0 Å thick, with its lowest layers held, about 15 Å of vacuum and a dipole correction, at the perfect crystal's lattice at 0 K, with no spin–orbit coupling or zero-point energy. The learned potential PET-MAD proposed the starting structures, and gives none of the values. Structures and vibrations are r²SCAN's, without spin, with 0.25 eV of Gaussian smearing and k-points about 0.23 Å⁻¹ apart. Energies are single points on an interpolated mesh that is twice as fine, extrapolated from 0.15 eV of smearing to none, each with a search for lower electronic and magnetic states at 0.23 Å⁻¹. PBEsol and RPBE take those structures, scaled to their own volumes of the crystal. The smooth cutoff's middle is 390 eV in r²SCAN and 360 eV in the others. In our usual cell, of 90 sites, the defect came too near its own image, so the whole search was repeated in this wider one. Forms or routes that had seemed lower in a narrower cell were then tried in this one by DFT, where they fitted. The runs below include every cell's, and our tests of size began from the usual cells. The chemical potentials come from a bulk cell of 96 sites. The vibrations of the saddle of hop 10, the saddle of hop 11, the saddle of hop 12 and the saddle of hop 15 were run separately, in 42 minutes on an H100, and aren't among its listed runs.", "lab_check": "This method missed its lab check. The main method differed from 11 measured barriers of a metal's own adatom, on faces of Al, Cu, Ir, Rh and W, by 22% on average (9 too high), and gave no value for 1 more. Our limit for passing is 20%. Vacancies, formation energies and compounds' faces are unchecked.", "our_tests": "In r²SCAN, on pure metals, larger slabs moved 47 defects' easiest barriers on average by 5% of their mean size (0.29 eV at most, and 8 by over 10%), their formation energies by 10% (0.22 eV, and 22), and 39 activation energies by 4% (0.28 eV, and 7). Denser k-points moved barriers and activation energies by under 1% on average, and δD's prefactor by up to twofold. Compounds' faces weren't tested so. A search can miss a lower form or route. ", "about": "As this defect travels it carries 1 Pd atom with it. A migration barrier is the highest saddle of the lowest route found on which the defect advances without end, over the lowest form that has the same atoms, which needn't lie on that route. How much it carries depends on its number too, so the activation energy adds its formation energy, with atoms taken from or given to the bulk. That is an effective energy at 300 °C, with the chemical potentials that the bulk's single defects set at the exact composition. δD is its number per area in equilibrium, with its vibrations' entropy, times its diffusion coefficient and an atom's volume, on a terrace with no steps or thermal expansion. Neither δD nor the activation energy is given where it forms for under 0.15 eV in this slab, since a face with so cheap a defect wouldn't stay in this form. Rates are from classical harmonic transition-state theory, with the forms in equilibrium with each other, and are poor for barriers under about 0.15 eV. All methods use r²SCAN's vibrations of all the free atoms, in which any mode under 0.6 THz counts as that, but for a saddle's unstable one. Diffusion is that of a walk on the listed hops. A hop with no prefactor of its own takes that of r²SCAN's limiting one, and a form with no vibrations of its own takes the entropy of r²SCAN's lowest. The walk's count of parallel paths can be threefold off. The temperatures stand for a working chip, an accelerated test and the hottest step in making its wiring, at zero pressure. The current's force isn't calculated here. Lengths are in Å, volumes in Å³, charges in e and moments in μB. Bader charges are rough, and are left out where the program found their basins unstable. In r²SCAN the Pd adatom on (100) rests at 0 K as Pd on Si's site and Si adatom, which is 0.44 eV lower, and its barrier counts from there.", "search": {"about": "The potential tried the extra atom's hops, alone and in exchange with a neighbour. The defect could have at most two further misplaced atoms or empty sites, within about 5 Å, and no deeper than 1.6 Å, not counting any rise of the reconstruction. That width left out its displaced neighbours. It sought no saddle over 7 eV. r²SCAN screened the likely hops by single points, and refined the lowest routes by climbing-image elastic bands.", "on the potential": {"forms": 30, "elastic bands": 591}, "in r²SCAN": {"single points": 45, "relaxations": 18, "elastic bands": 22}}, "effective formation energy of its lowest form, eV": {"r²SCAN": 0.54, "PBEsol": 0.14, "RPBE": 0.4, "spread": "0.40 eV, or 112% of their mean size"}, "supercell": [[6.9001, 12.2611, 0.0], [-13.8002, 0.0, 0.0], [0.0, 0.0, 24.0]], "top layers of the clean face, in r²SCAN": {"Si": {"mean Bader charge": 0.28}}, "forms, with energies over each method's lowest": [{"form": 1, "energy, eV": {"r²SCAN": 0.0, "PBEsol": 0.0, "RPBE": 0.0}, "in r²SCAN": {"parts": [{"part": "Pd on Si's site", "site's depth under the top": 0.6, "neighbours": {"Si": "1 at 2.35, 1 at 2.38, 1 at 2.47, 1 at 2.54", "Pd": "1 at 2.77, 2 at 2.89"}, "Bader charge": -0.59}, {"part": "Si adatom", "height over the top": -0.22, "straight beneath": "no atom", "neighbours": {"Pd": "1 at 2.43, 1 at 2.47, 1 at 2.53, 1 at 2.60", "Si": "1 at 2.43, 1 at 2.78"}, "Bader charge": 0.36}], "the parts' distances from each other, from an antisite's lattice site": [2.92], "other atoms far off any site, with that distance": [["Pd", 1.45], ["Pd", 1.42], ["Si", 1.23], ["Si", 1.16], ["Pd", 0.97], ["Si", 0.95], ["Pd", 0.8]], "structure": {"elements, in order": "Si24Pd32Si32Pd33", "positions": [[0.8625, 5.6875, 7.4988], [-9.4876, 5.6875, 7.4988], [-11.2127, 2.6223, 8.3258], [-7.7626, 2.6223, 8.3258], [0.8625, 3.5083, 10.2904], [-9.4876, 3.5083, 10.2904], [-6.0376, 5.6875, 7.4988], [-2.5875, 5.6875, 7.4988], [-4.3126, 2.6223, 8.3258], [-0.8625, 2.6223, 8.3258], [-6.0376, 3.5083, 10.2904], [-2.5875, 3.5083, 10.2904], [4.3126, 11.818, 7.4988], [-6.0376, 11.818, 7.4988], [-7.7626, 8.7528, 8.3258], [-4.3125, 8.7528, 8.3258], [4.3126, 9.6388, 10.2904], [-6.0376, 9.6388, 10.2904], [-2.5875, 11.818, 7.4988], [0.8625, 11.818, 7.4988], [-0.8625, 8.7528, 8.3258], [2.5876, 8.7528, 8.3258], [-2.5875, 9.6388, 10.2904], [0.8625, 9.6388, 10.2904], [-11.2127, 4.2367, 6.5], [-7.7626, 4.2367, 6.5], [0.8625, 1.8939, 6.5331], [-9.4876, 1.8939, 6.5331], [2.5875, 4.9591, 9.2916], [-7.7626, 4.9591, 9.2916], [-12.9377, 1.1714, 9.3247], [-9.4876, 1.1714, 9.3247], [-4.3126, 4.2367, 6.5], [-0.8625, 4.2367, 6.5], [-6.0376, 1.8939, 6.5331], [-2.5875, 1.8939, 6.5331], [-4.3126, 4.9591, 9.2916], [-0.8625, 4.9591, 9.2916], [-6.0376, 1.1714, 9.3247], [-2.5875, 1.1714, 9.3247], [-7.7626, 10.3672, 6.5], [-4.3125, 10.3672, 6.5], [4.3126, 8.0244, 6.5331], [-6.0376, 8.0244, 6.5331], [6.0375, 11.0896, 9.2916], [-4.3125, 11.0896, 9.2916], [-9.4876, 7.3019, 9.3247], [-6.0376, 7.3019, 9.3247], [-0.8625, 10.3672, 6.5], [2.5876, 10.3672, 6.5], [-2.5875, 8.0244, 6.5331], [0.8625, 8.0244, 6.5331], [-0.8625, 11.0896, 9.2916], [2.5876, 11.0896, 9.2916], [-2.5875, 7.3019, 9.3247], [0.8625, 7.3019, 9.3247], [-11.2155, 0.4612, 11.1497], [-7.7179, 0.428, 11.1518], [0.7973, 5.7206, 13.048], [-9.496, 5.674, 13.1198], [-11.4624, 2.3801, 13.9639], [-7.7998, 2.847, 14.1092], [-4.357, 0.4311, 11.165], [-0.8774, 0.3951, 11.1614], [-5.9293, 5.6779, 13.0834], [-2.4875, 5.6955, 13.2525], [-4.297, 2.6672, 14.0054], [-0.7416, 2.7135, 14.2063], [-6.0021, 3.4784, 15.9066], [-5.8212, 5.6805, 16.588], [-7.7398, 6.583, 11.1666], [-4.2674, 6.5567, 11.1626], [4.2561, 11.8329, 13.021], [-6.1025, 11.7264, 13.0475], [-8.0716, 7.9597, 14.2432], [-4.3461, 8.9075, 14.0218], [4.3603, 9.2471, 15.9577], [-0.8995, 6.5397, 11.1666], [2.5888, 6.5347, 11.1699], [-2.5284, 11.8371, 13.0983], [0.9383, 11.8078, 13.2606], [-0.8773, 8.868, 14.0575], [2.5252, 8.8426, 14.0], [-2.6494, 9.6498, 15.8834], [-2.588, 11.8887, 16.5977], [1.7245, 5.3579, 15.6068], [-1.7238, -0.8385, 15.5344], [2.2554, 0.8996, 16.3169], [-11.288, 4.2089, 12.1131], [-7.7348, 4.2566, 12.0547], [0.8059, 1.8385, 12.1754], [-9.4279, 1.8809, 12.0708], [-7.6082, 5.1857, 14.7779], [-13.5912, 0.5923, 15.0498], [-9.48, 1.302, 14.7881], [-4.226, 4.2211, 12.0323], [-0.8858, 4.17, 12.062], [-6.0396, 1.8956, 12.0946], [-2.6055, 1.8615, 12.0642], [-4.2883, 4.9685, 14.7342], [-0.6786, 5.0201, 14.7737], [-6.1059, 1.3357, 14.8541], [-2.5398, 1.2674, 14.7647], [-7.8356, 10.3563, 12.0298], [-4.2718, 10.3817, 12.0349], [4.321, 7.9699, 12.1659], [-5.9655, 8.0112, 12.1057], [-4.2983, 11.2305, 14.7198], [-10.131, 7.0018, 15.0895], [-5.8632, 7.3332, 14.8478], [-0.8169, 10.3714, 12.0553], [2.5484, 10.3171, 12.0229], [-2.5737, 8.0218, 12.1059], [0.8346, 8.0098, 12.0671], [-0.9208, 11.2009, 14.7807], [2.8108, 11.0653, 14.7636], [-2.6547, 7.465, 14.8801], [0.849, 7.4264, 14.786], [3.6342, 4.1344, 14.8521], [-0.0402, -2.269, 14.6987], [1.1489, 3.0635, 15.8699]]}}}, {"form": 2, "energy, eV": {"r²SCAN": 0.21, "PBEsol": 0.34, "RPBE": 0.23}, "in r²SCAN": {"parts": [{"part": "Pd on Si's site", "site's depth under the top": 0.6}, {"part": "Si adatom", "height over the top": -0.19, "straight beneath": "no atom", "neighbours": {"Pd": "1 at 2.38, 1 at 2.52, 2 at 2.59", "Si": "1 at 2.42, 1 at 2.74"}}], "the parts' distances from each other, from an antisite's lattice site": [2.87], "other atoms far off any site, with that distance": [["Pd", 1.44], ["Si", 1.14]]}}, {"form": 3, "energy, eV": {"r²SCAN": 0.28, "PBEsol": 0.52, "RPBE": 0.33}, "in r²SCAN": {"parts": [{"part": "Pd on Si's site", "site's depth under the top": 0.6}, {"part": "Si adatom", "height over the top": -0.23, "straight beneath": "no atom", "neighbours": {"Pd": "1 at 2.36, 2 at 2.55, 1 at 2.65", "Si": "1 at 2.44, 1 at 2.69"}}], "the parts' distances from each other, from an antisite's lattice site": [2.79]}}, {"form": 4, "energy, eV": {"r²SCAN": 0.44, "PBEsol": 0.79, "RPBE": 0.44}, "in r²SCAN": {"parts": [{"part": "Pd adatom", "height over the top": -0.49, "straight beneath": "no atom", "neighbours": {"Si": "2 at 2.41, 1 at 2.44, 1 at 2.61", "Pd": "1 at 2.67, 1 at 2.74, 1 at 2.86"}}], "dumbbell": "Pd and Pd share Pd's site, 2.74 Å apart.", "other atoms far off any site, with that distance": [["Pd", 1.82], ["Si", 0.92]]}}, {"form": 5, "energy, eV": {"r²SCAN": 0.48, "PBEsol": 0.84, "RPBE": 0.44}, "in r²SCAN": {"parts": [{"part": "Pd adatom", "height over the top": 0.19, "straight beneath": "no atom", "neighbours": {"Si": "1 at 2.39, 1 at 2.52, 1 at 3.01", "Pd": "1 at 2.64, 1 at 2.71, 1 at 3.04"}}]}}, {"form": 6, "energy, eV": {"r²SCAN": 0.51, "PBEsol": 0.76, "RPBE": 0.49}, "in r²SCAN": {"parts": [{"part": "Pd on Si's site", "site's depth under the top": 0.6}, {"part": "Si adatom", "height over the top": 0.21, "straight beneath": "no atom", "neighbours": {"Pd": "1 at 2.35, 1 at 2.50", "Si": "1 at 2.36"}}], "the parts' distances from each other, from an antisite's lattice site": [3.67], "other atoms far off any site, with that distance": [["Pd", 1.58], ["Si", 1.02]]}}, {"form": 7, "energy, eV": {"r²SCAN": 0.52, "PBEsol": 0.75, "RPBE": 0.45}, "in r²SCAN": {"parts": [{"part": "Pd on Si's site", "site's depth under the top": 0.0}, {"part": "Si adatom", "height over the top": -0.18, "straight beneath": "no atom", "neighbours": {"Pd": "1 at 2.34, 1 at 2.38, 1 at 2.43, 1 at 2.54", "Si": "1 at 2.88"}}], "the parts' distances from each other, from an antisite's lattice site": [2.26]}}, {"form": 8, "energy, eV": {"r²SCAN": 0.66, "PBEsol": 0.99, "RPBE": 0.63}, "in r²SCAN": {"parts": [{"part": "Pd adatom", "height over the top": -0.15, "straight beneath": "no atom", "neighbours": {"Si": "1 at 2.35, 1 at 2.40, 1 at 2.51", "Pd": "1 at 2.71, 1 at 2.81"}}], "dumbbell": "Pd and Si share Si's site, 2.35 Å apart.", "other atoms far off any site, with that distance": [["Si", 1.09]]}}, {"form": 9, "energy, eV": {"r²SCAN": 0.78, "PBEsol": 0.88, "RPBE": 0.75}, "in r²SCAN": {"parts": [{"part": "Si vacancy", "site's depth under the top": 0.0}, {"part": "Si adatom", "height over the top": -0.22, "straight beneath": "no atom", "neighbours": {"Si": "1 at 2.42, 1 at 2.55", "Pd": "1 at 2.42, 1 at 2.48, 1 at 2.53"}}, {"part": "Pd adatom", "height over the top": -2.19, "straight beneath": "no atom", "neighbours": {"Si": "1 at 2.39, 1 at 2.46, 1 at 2.48, 1 at 2.58", "Pd": "1 at 2.64, 1 at 2.71, 1 at 2.79, 1 at 2.82, 1 at 2.85"}}], "dumbbell": "Pd and Si share Si's site, 2.39 Å apart.", "the parts' distances from each other": [2.76, 4.28, 4.88], "other atoms far off any site, with that distance": [["Si", 1.17], ["Si", 0.86], ["Pd", 0.69]]}}, {"form": 10, "energy, eV": {"r²SCAN": 0.79, "PBEsol": 1.17, "RPBE": 0.81}, "in r²SCAN": {"parts": [{"part": "Pd adatom", "height over the top": -0.67, "straight beneath": "Si, 5.6 down", "neighbours": {"Si": "2 at 2.46", "Pd": "1 at 2.66, 2 at 2.70"}}]}}, {"form": 11, "energy, eV": {"r²SCAN": 0.82, "PBEsol": 1.14, "RPBE": 0.79}, "in r²SCAN": {"parts": [{"part": "Si vacancy", "site's depth under the top": 0.6}, {"part": "Si adatom", "height over the top": -0.08, "straight beneath": "Si, 5.3 down", "neighbours": {"Si": "1 at 2.41", "Pd": "1 at 2.44, 1 at 2.46, 1 at 2.48"}}, {"part": "Pd adatom", "height over the top": -0.23, "straight beneath": "Si, 2.3 down", "neighbours": {"Si": "2 at 2.36", "Pd": "1 at 2.73, 1 at 2.76, 1 at 3.00"}}], "the parts' distances from each other": [3.72, 1.54, 3.66], "other atoms far off any site, with that distance": [["Si", 0.76]]}}, {"form": 12, "energy, eV": {"r²SCAN": 0.84, "PBEsol": 1.12, "RPBE": 0.78}, "in r²SCAN": {"parts": [{"part": "Pd adatom", "height over the top": -0.46, "straight beneath": "no atom", "neighbours": {"Si": "1 at 2.38, 1 at 2.41, 1 at 2.56", "Pd": "2 at 2.67, 1 at 2.80"}}], "dumbbell": "Pd and Pd share Pd's site, 2.67 Å apart.", "other atoms far off any site, with that distance": [["Pd", 1.81]]}}, {"form": 13, "energy, eV": {"r²SCAN": 0.92, "PBEsol": 1.18, "RPBE": 0.86}, "in r²SCAN": {"parts": [{"part": "Si vacancy", "site's depth under the top": 0.0}, {"part": "Si adatom", "height over the top": -0.29, "straight beneath": "no atom", "neighbours": {"Pd": "1 at 2.37, 1 at 2.39, 1 at 2.68", "Si": "1 at 2.53, 1 at 2.61"}}, {"part": "Pd adatom", "height over the top": -0.11, "straight beneath": "Si, 2.4 down", "neighbours": {"Si": "1 at 2.30, 1 at 2.38", "Pd": "1 at 2.76, 1 at 2.81, 1 at 2.94"}}], "the parts' distances from each other": [2.57, 3.5, 4.78]}}, {"form": 14, "energy, eV": {"r²SCAN": 1.02, "PBEsol": 1.48, "RPBE": 0.8}, "in r²SCAN": {"parts": [{"part": "Pd adatom", "height over the top": 0.99, "straight beneath": "no atom", "neighbours": {"Si": "2 at 2.27", "Pd": "1 at 2.90"}}]}}], "hops, with energies likewise": [{"hop": 1, "from form": 3, "to form": 2, "moves": ["Pd goes 1.43 Å, from Pd's site to off the sites", "Si goes 1.27 Å, from Si's site to off the sites"], "saddle, eV": {"r²SCAN": 0.44, "PBEsol": 0.65, "RPBE": 0.46}}, {"hop": 2, "from form": 3, "to form": 6, "moves": ["Pd goes 1.63 Å, from Pd's site to off the sites", "Si goes 1.62 Å, from Si's site to off the sites", "Si goes 1.08 Å"], "saddle, eV": {"r²SCAN": 0.68, "PBEsol": 0.91, "RPBE": 0.66}}, {"hop": 3, "from form": 5, "to form": 8, "moves": ["Pd goes 1.86 Å", "Si goes 1.26 Å, from Si's site to off the sites"], "saddle, eV": {"r²SCAN": 0.72, "PBEsol": 1.09, "RPBE": 0.69}}, {"hop": 4, "from form": 2, "to form": 8, "moves": ["Si goes 2.12 Å", "Pd goes 1.83 Å, from Si's site to off the sites", "Si goes 1.32 Å, from off the sites to Si's site", "Pd goes 1.28 Å, from off the sites to Pd's site"], "saddle, eV": {"r²SCAN": 0.91, "PBEsol": 1.12, "RPBE": 0.82}}, {"hop": 5, "from form": 10, "to form": 5, "moves": ["Pd goes 3.05 Å"], "saddle, eV": {"r²SCAN": 0.9, "PBEsol": 1.29, "RPBE": 0.89}, "r²SCAN Vineyard prefactor from form 1, THz": 0.24}, {"hop": 6, "from form": 12, "to form": 4, "moves": ["Si goes 1.41 Å, from Si's site to off the sites"], "saddle, eV": {"r²SCAN": 0.91, "PBEsol": 1.15, "RPBE": 0.84}}, {"hop": 7, "from form": 2, "to form": 6, "moves": ["Si goes 2.9 Å"], "saddle, eV": {"r²SCAN": 0.93, "PBEsol": 1.05, "RPBE": 0.86}, "r²SCAN Vineyard prefactor from form 1, THz": 7.3}, {"hop": 8, "from form": 5, "to form": 4, "moves": ["Pd goes 1.75 Å, from Pd's site to off the sites", "Si goes 1.54 Å, from Si's site to off the sites"], "saddle, eV": {"r²SCAN": 0.93, "PBEsol": 1.18, "RPBE": 0.87}}, {"hop": 9, "from form": 11, "to form": 13, "moves": ["Si goes 1.32 Å"], "saddle, eV": {"r²SCAN": 1.0, "PBEsol": 1.22, "RPBE": 0.94}}, {"hop": 10, "from form": 14, "to form": 7, "moves": ["Si goes 2.09 Å, from Si's site to off the sites", "Pd goes 1.95 Å, from off the sites to Si's site"], "saddle, eV": {"r²SCAN": 1.06, "PBEsol": 1.47, "RPBE": 0.84}, "r²SCAN Vineyard prefactor from form 1, THz": 0.24}, {"hop": 11, "from form": 5, "to form": 11, "moves": ["Si goes 1.99 Å, from Si's site to off the sites", "Pd goes 1.84 Å", "Si goes 1.69 Å"], "saddle, eV": {"r²SCAN": 1.11, "PBEsol": 1.45, "RPBE": 1.04}, "r²SCAN Vineyard prefactor from form 1, THz": 0.91}, {"hop": 12, "from form": 8, "to form": 14, "moves": ["Pd goes 3.13 Å", "Si goes 1.13 Å, from off the sites to Si's site"], "saddle, eV": {"r²SCAN": 1.12, "PBEsol": 1.55, "RPBE": 0.96}, "r²SCAN Vineyard prefactor from form 1, THz": 0.62}, {"hop": 13, "from form": 7, "to form": 5, "moves": ["Pd goes 2.58 Å, from Si's site to off the sites", "Si goes 2.25 Å, from off the sites to Si's site"], "saddle, eV": {"r²SCAN": 1.15, "PBEsol": 1.5, "RPBE": 1.0}, "r²SCAN Vineyard prefactor from form 1, THz": 0.4}, {"hop": 14, "from form": 9, "to form": 13, "moves": ["Pd goes 2.51 Å", "Si goes 1.17 Å, from off the sites to Si's site"], "saddle, eV": {"r²SCAN": 1.2, "PBEsol": 1.4, "RPBE": 1.14}}, {"hop": 15, "from form": 7, "to form": 13, "moves": ["Pd goes 3.44 Å, from Si's site to off the sites", "Si swings aside and back"], "saddle, eV": {"r²SCAN": 1.26, "PBEsol": 1.57, "RPBE": 1.12}, "r²SCAN Vineyard prefactor from form 1, THz": 0.94}], "directions": {"along [010]": {"the hops in one period of r²SCAN's route, each in some orientation and sense": [7, 2, 1, 4, 3, 5, 5, 3, 4], "limiting hop": {"r²SCAN": 7, "PBEsol": 5, "RPBE": 5}, "migration barrier, eV": {"r²SCAN": 0.93, "PBEsol": 1.29, "RPBE": 0.89, "spread": "0.40 eV, or 39% of their mean size"}, "form 1 isn't on this route, whose barrier from its own lowest form is, in eV": {"r²SCAN": 0.72, "PBEsol": 0.95, "RPBE": 0.66}, "each method's limiting saddle over the plain Pd adatom on (100), eV": {"r²SCAN": 0.49, "PBEsol": 0.5, "RPBE": 0.45}, "activation energy, with its formation, eV": {"r²SCAN": 1.46, "RPBE": 1.28, "spread": "0.18 eV, or 13% of their mean size"}, "rates": {"r²SCAN unstable mode, i THz": 2.5, "r²SCAN Vineyard prefactor from form 1, in the fixed cell, THz": 7.3, "prefactor in a method with another limiting hop or lowest form, from r²SCAN's vibrations of those, as used, THz": {"PBEsol": 0.24, "RPBE": 0.24}, "log10 of the passages over one such saddle each way, per second, over the number of defects in the lowest form": {"100 °C": {"r²SCAN": 0.3, "PBEsol": -6.1, "RPBE": -0.6, "spread": 6.4}, "300 °C": {"r²SCAN": 4.7, "PBEsol": 0.0, "RPBE": 3.6, "spread": 4.7}, "400 °C": {"r²SCAN": 5.9, "PBEsol": 1.7, "RPBE": 4.7, "spread": 4.2}}}, "log10 of the defect's own diffusion coefficient at 300 °C, in cm²/s": {"r²SCAN": -11.5, "PBEsol": -14.9, "RPBE": -11.3}, "log10 of δD, in cm³/s": {"100 °C": {"r²SCAN": -29.3, "RPBE": -27.2, "spread": 2.1}, "300 °C": {"r²SCAN": -22.5, "RPBE": -21.1, "spread": 1.4}, "400 °C": {"r²SCAN": -20.7, "RPBE": -19.4, "spread": 1.3}}, "limiting saddle, in r²SCAN": {"moving atoms": [{"element": "Si", "off the straight line": 0.92, "neighbours": {"Pd": "1 at 2.36, 1 at 2.46, 1 at 2.58", "Si": "1 at 2.98"}, "Bader charge": 0.53}], "structure": {"elements, in order": "Si24Pd32Si32Pd33", "positions": [[0.8625, 5.6875, 7.4988], [-9.4876, 5.6875, 7.4988], [-11.2127, 2.6223, 8.3258], [-7.7626, 2.6223, 8.3258], [0.8625, 3.5083, 10.2904], [-9.4876, 3.5083, 10.2904], [-6.0376, 5.6875, 7.4988], [-2.5875, 5.6875, 7.4988], [-4.3126, 2.6223, 8.3258], [-0.8625, 2.6223, 8.3258], [-6.0376, 3.5083, 10.2904], [-2.5875, 3.5083, 10.2904], [4.3126, 11.818, 7.4988], [-6.0376, 11.818, 7.4988], [-7.7626, 8.7528, 8.3258], [-4.3125, 8.7528, 8.3258], [4.3126, 9.6388, 10.2904], [-6.0376, 9.6388, 10.2904], [-2.5875, 11.818, 7.4988], [0.8625, 11.818, 7.4988], [-0.8625, 8.7528, 8.3258], [2.5876, 8.7528, 8.3258], [-2.5875, 9.6388, 10.2904], [0.8625, 9.6388, 10.2904], [-11.2127, 4.2367, 6.5], [-7.7626, 4.2367, 6.5], [0.8625, 1.8939, 6.5331], [-9.4876, 1.8939, 6.5331], [2.5875, 4.9591, 9.2916], [-7.7626, 4.9591, 9.2916], [-12.9377, 1.1714, 9.3247], [-9.4876, 1.1714, 9.3247], [-4.3126, 4.2367, 6.5], [-0.8625, 4.2367, 6.5], [-6.0376, 1.8939, 6.5331], [-2.5875, 1.8939, 6.5331], [-4.3126, 4.9591, 9.2916], [-0.8625, 4.9591, 9.2916], [-6.0376, 1.1714, 9.3247], [-2.5875, 1.1714, 9.3247], [-7.7626, 10.3672, 6.5], [-4.3125, 10.3672, 6.5], [4.3126, 8.0244, 6.5331], [-6.0376, 8.0244, 6.5331], [6.0375, 11.0896, 9.2916], [-4.3125, 11.0896, 9.2916], [-9.4876, 7.3019, 9.3247], [-6.0376, 7.3019, 9.3247], [-0.8625, 10.3672, 6.5], [2.5876, 10.3672, 6.5], [-2.5875, 8.0244, 6.5331], [0.8625, 8.0244, 6.5331], [-0.8625, 11.0896, 9.2916], [2.5876, 11.0896, 9.2916], [-2.5875, 7.3019, 9.3247], [0.8625, 7.3019, 9.3247], [-11.2178, 0.4619, 11.1276], [-7.7389, 0.4264, 11.1756], [0.8292, 5.7282, 13.0824], [-9.4563, 5.6813, 13.0716], [-11.4496, 2.5119, 13.9725], [-7.7733, 2.7066, 14.1409], [2.1204, 5.574, 15.5961], [-4.3363, 0.4357, 11.1759], [-0.8961, 0.4068, 11.1447], [-5.961, 5.6949, 13.0558], [-2.5609, 5.7105, 13.2002], [-4.1841, 2.6695, 14.0708], [-0.7849, 2.855, 14.1736], [-5.8795, 3.4116, 15.9831], [-5.8172, 5.6753, 16.6035], [-7.7608, 6.5536, 11.1557], [-4.28, 6.5578, 11.1506], [4.3837, 11.7975, 13.1907], [-6.1028, 11.7615, 12.9457], [-7.8412, 8.5905, 14.0448], [-4.3203, 8.8281, 13.9452], [4.37, 9.4218, 15.9096], [4.5093, 11.6754, 16.4631], [-0.8734, 6.5463, 11.1567], [2.5764, 6.5542, 11.1601], [-2.5861, 11.8311, 13.1806], [0.8669, 11.7988, 13.2174], [-0.8645, 8.8496, 14.065], [2.5521, 8.9202, 13.9977], [-2.6757, 9.6337, 15.8614], [-2.9003, 11.8122, 16.5814], [1.018, -0.4043, 16.6006], [-11.2578, 4.2323, 12.1183], [-7.7487, 4.2222, 12.0721], [0.8192, 1.8818, 12.0785], [-9.4741, 1.8671, 12.1045], [3.8201, 4.1503, 14.829], [-7.447, 5.042, 14.8179], [-13.1515, 1.0218, 14.7603], [-9.5829, 1.2669, 14.8519], [-4.2278, 4.2089, 12.0418], [-0.8988, 4.1987, 12.0539], [-6.0478, 1.8816, 12.1136], [-2.5959, 1.8457, 12.113], [-4.3359, 5.0003, 14.7261], [-0.8049, 5.1744, 14.7152], [-5.9894, 1.2939, 14.867], [-2.4227, 1.2349, 14.8581], [-7.8229, 10.2957, 12.0562], [-4.2671, 10.3693, 12.0188], [4.3005, 7.993, 12.1368], [-6.0239, 8.0108, 12.098], [6.2942, 10.8522, 14.8723], [-4.5066, 11.0911, 14.7157], [-9.808, 7.2183, 14.8999], [-5.9375, 7.3699, 14.8216], [-0.8718, 10.365, 12.0615], [2.5872, 10.361, 12.0327], [-2.5618, 8.0133, 12.0953], [0.8344, 8.0282, 12.0671], [-0.9548, 11.1771, 14.7986], [2.7216, 11.1555, 14.7793], [-2.6677, 7.4605, 14.8847], [0.9397, 7.4444, 14.7834], [1.1688, 3.4767, 15.7812]]}}}, "across [010]": {"the hops in one period of r²SCAN's route, each in some orientation and sense": [13, 3, 12, 10], "limiting hop": {"r²SCAN": 13, "PBEsol": 12, "RPBE": 13}, "migration barrier, eV": {"r²SCAN": 1.15, "PBEsol": 1.55, "RPBE": 1.0, "spread": "0.56 eV, or 45% of their mean size"}, "form 1 isn't on this route, whose barrier from its own lowest form is, in eV": {"r²SCAN": 0.67, "PBEsol": 0.8, "RPBE": 0.56}, "each method's limiting saddle over the plain Pd adatom on (100), eV": {"r²SCAN": 0.72, "PBEsol": 0.76, "RPBE": 0.56}, "activation energy, with its formation, eV": {"r²SCAN": 1.69, "RPBE": 1.39, "spread": "0.30 eV, or 19% of their mean size"}, "rates": {"r²SCAN unstable mode, i THz": 1.9, "r²SCAN Vineyard prefactor from form 1, in the fixed cell, THz": 0.4, "prefactor in a method with another limiting hop or lowest form, from r²SCAN's vibrations of those, as used, THz": {"PBEsol": 0.62}, "log10 of the passages over one such saddle each way, per second, over the number of defects in the lowest form": {"100 °C": {"r²SCAN": -4.0, "PBEsol": -9.2, "RPBE": -1.9, "spread": 7.3}, "300 °C": {"r²SCAN": 1.5, "PBEsol": -1.9, "RPBE": 2.8, "spread": 4.7}, "400 °C": {"r²SCAN": 3.0, "PBEsol": 0.2, "RPBE": 4.1, "spread": 3.9}}}, "log10 of the defect's own diffusion coefficient at 300 °C, in cm²/s": {"r²SCAN": -13.2, "PBEsol": -16.3, "RPBE": -11.7}, "log10 of δD, in cm³/s": {"100 °C": {"r²SCAN": -32.1, "RPBE": -28.0, "spread": 4.1}, "300 °C": {"r²SCAN": -24.2, "RPBE": -21.5, "spread": 2.7}, "400 °C": {"r²SCAN": -22.0, "RPBE": -19.7, "spread": 2.3}}, "limiting saddle, in r²SCAN": {"moving atoms": [{"element": "Pd", "off the straight line": 0.61, "neighbours": {"Si": "1 at 2.24, 1 at 2.86", "Pd": "1 at 2.58, 1 at 2.80, 1 at 3.13"}, "Bader charge": -0.39}, {"element": "Si", "off the straight line": 0.52, "neighbours": {"Pd": "1 at 2.24, 1 at 2.40, 1 at 2.53", "Si": "1 at 2.49"}, "Bader charge": 0.65}], "structure": {"elements, in order": "Si24Pd32Si32Pd33", "positions": [[0.8625, 5.6875, 7.4988], [-9.4876, 5.6875, 7.4988], [-11.2127, 2.6223, 8.3258], [-7.7626, 2.6223, 8.3258], [0.8625, 3.5083, 10.2904], [-9.4876, 3.5083, 10.2904], [-6.0376, 5.6875, 7.4988], [-2.5875, 5.6875, 7.4988], [-4.3126, 2.6223, 8.3258], [-0.8625, 2.6223, 8.3258], [-6.0376, 3.5083, 10.2904], [-2.5875, 3.5083, 10.2904], [4.3126, 11.818, 7.4988], [-6.0376, 11.818, 7.4988], [-7.7626, 8.7528, 8.3258], [-4.3125, 8.7528, 8.3258], [4.3126, 9.6388, 10.2904], [-6.0376, 9.6388, 10.2904], [-2.5875, 11.818, 7.4988], [0.8625, 11.818, 7.4988], [-0.8625, 8.7528, 8.3258], [2.5876, 8.7528, 8.3258], [-2.5875, 9.6388, 10.2904], [0.8625, 9.6388, 10.2904], [-11.2127, 4.2367, 6.5], [-7.7626, 4.2367, 6.5], [0.8625, 1.8939, 6.5331], [-9.4876, 1.8939, 6.5331], [2.5875, 4.9591, 9.2916], [-7.7626, 4.9591, 9.2916], [-12.9377, 1.1714, 9.3247], [-9.4876, 1.1714, 9.3247], [-4.3126, 4.2367, 6.5], [-0.8625, 4.2367, 6.5], [-6.0376, 1.8939, 6.5331], [-2.5875, 1.8939, 6.5331], [-4.3126, 4.9591, 9.2916], [-0.8625, 4.9591, 9.2916], [-6.0376, 1.1714, 9.3247], [-2.5875, 1.1714, 9.3247], [-7.7626, 10.3672, 6.5], [-4.3125, 10.3672, 6.5], [4.3126, 8.0244, 6.5331], [-6.0376, 8.0244, 6.5331], [6.0375, 11.0896, 9.2916], [-4.3125, 11.0896, 9.2916], [-9.4876, 7.3019, 9.3247], [-6.0376, 7.3019, 9.3247], [-0.8625, 10.3672, 6.5], [2.5876, 10.3672, 6.5], [-2.5875, 8.0244, 6.5331], [0.8625, 8.0244, 6.5331], [-0.8625, 11.0896, 9.2916], [2.5876, 11.0896, 9.2916], [-2.5875, 7.3019, 9.3247], [0.8625, 7.3019, 9.3247], [-11.2332, 0.4239, 11.1614], [-7.7427, 0.4261, 11.1543], [0.846, 5.6479, 13.1871], [-9.4138, 5.7155, 13.068], [-11.173, 2.6506, 13.9519], [-7.7748, 2.697, 14.0346], [0.9422, 3.7762, 15.8104], [-4.3213, 0.4151, 11.1629], [-0.846, 0.4238, 11.1641], [-6.0364, 5.6793, 13.1652], [-2.6301, 5.7133, 13.1022], [-4.2868, 2.6936, 14.0404], [-0.886, 2.678, 14.0347], [-6.0358, 3.4434, 15.887], [-6.0536, 5.6596, 16.518], [-7.7615, 6.5628, 11.1507], [-4.3055, 6.5558, 11.1561], [4.3075, 11.8132, 13.1169], [-6.0527, 11.853, 13.2378], [-7.7796, 8.8168, 14.0532], [-4.3315, 8.8322, 14.061], [4.2763, 9.5088, 15.9473], [4.286, 11.7506, 16.5435], [-0.8772, 6.5591, 11.1589], [2.6058, 6.5672, 11.1506], [-2.5904, 11.8175, 13.1085], [0.8667, 11.8095, 13.177], [-0.8673, 8.8308, 13.9942], [2.5315, 8.8146, 14.0792], [-2.588, 9.5442, 15.9349], [-2.576, 11.7788, 16.5347], [-0.0023, 5.8849, 16.7458], [-11.2173, 4.2202, 12.0154], [-7.736, 4.2028, 12.0314], [0.8592, 1.8774, 12.1065], [-9.4856, 1.8699, 12.0901], [2.7309, 4.9525, 14.6323], [-7.7543, 4.999, 14.7572], [-12.9071, 1.3992, 14.908], [-9.4789, 1.2504, 14.8387], [-4.3172, 4.2072, 12.0358], [-0.8783, 4.2143, 12.043], [-6.0284, 1.8675, 12.1013], [-2.5864, 1.8614, 12.1021], [-4.3348, 5.0047, 14.7566], [-0.9527, 5.002, 14.7295], [-6.0346, 1.2829, 14.8571], [-2.5899, 1.2397, 14.8527], [-7.7279, 10.3533, 12.0537], [-4.3564, 10.3576, 12.0518], [4.3232, 8.0227, 12.115], [-6.0312, 7.9896, 12.1081], [5.946, 11.1325, 14.7549], [-4.2404, 11.1552, 14.7455], [-9.5374, 7.3679, 14.8829], [-6.0505, 7.3871, 14.8442], [-0.8334, 10.3444, 12.0293], [2.5595, 10.3338, 12.0457], [-2.5975, 8.0262, 12.1045], [0.8763, 7.9723, 12.1137], [-0.9353, 11.1262, 14.7326], [2.6531, 11.1282, 14.7444], [-2.568, 7.4006, 14.8691], [0.7764, 7.3648, 14.8516], [2.2265, 6.098, 16.8858]]}}}}, "for reference, copper's adatom on (111), calculated alike": {"migration barrier, eV": {"r²SCAN": 0.05, "PBEsol": 0.05, "RPBE": 0.05}, "activation energy, with its formation, eV": {"r²SCAN": 0.94, "PBEsol": 0.99, "RPBE": 0.75}}, "doubts": ["Some of these results are doubtful; see the notes after them."], "notes_on_the_results": {"doubts": ["The potential's search left paths untried or unsettled that might be lower.", "On the potential it also had a lower form that was too wide, deep or tangled to be followed.", "Its lowest form, or one on its route, disturbs atoms half a cell apart, and so feels its own image. A larger cell could change its energies by more than in our tests. ", "In r²SCAN the Pd vacancy on (100) forms for under 0.15 eV, so in equilibrium this face wouldn't stay in this form.", "In r²SCAN the Si adatom on (100) forms for under 0.15 eV, so in equilibrium this face wouldn't stay in this form."]}, "run_times": ["r²SCAN relaxation of the crystal, and its stresses in each functional, in the DFT code (8 atoms): 150 s on 16 vCPUs (AMD EPYC).", "r²SCAN relaxation of the clean face in the DFT code (30 atoms): 11 s on 16 vCPUs (AMD EPYC).", "r²SCAN relaxation, 78 runs (90 to 121 atoms): 8 to 23 s each on one H100.", "r²SCAN single point, with a search for lower electronic states, in the DFT code, 57 runs (90 to 121 atoms): 20 to 52 s each on one H100.", "PBEsol single point, with a search for lower electronic states, in the DFT code, 57 runs (90 to 121 atoms): 14 to 41 s each on one H100.", "RPBE single point, with a search for lower electronic states, in the DFT code, 57 runs (90 to 121 atoms): 14 to 34 s each on one H100.", "r²SCAN vibrations in the DFT code, 2 runs (90 to 120 atoms): 61 to 93 s each on one H100.", "search for forms and paths on a learned potential, 2 runs (91 to 121 atoms): 3,339 to 9,453 s each on 16 vCPUs (AMD EPYC 9755, Intel Xeon).", "r²SCAN single points on proposed structures in the DFT code, 17 runs (91 to 121 atoms): 8 to 28 s each on one H100.", "r²SCAN climbing-image elastic band in the DFT code, 48 runs (91 to 121 atoms): 18 to 61 s each on one H100.", "r²SCAN vibrations, for some of the atoms, in the DFT code, 41 runs (91 to 121 atoms): 67 to 141 s each on one H100.", "search for forms and paths on a learned potential (91 atoms): 3,415 s on 32 vCPUs (AMD EPYC 9755)."]}